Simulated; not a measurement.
{"formula": "KCu4Se3", "space_group": "P4/mmm", "property": "optical response and colour of a metal", "method": {"name": "r²SCAN", "program": "dft", "known_error": "In our tests on 21 metals, its reflectance near 633 nm missed the measured one by 4 percentage points in the median, but by 19 to 28 in copper, TiN and AuAl₂, and in an earlier test by 38 in VN."}, "notes": ["The spectrum is that of independent particles, without local fields or spin–orbit coupling. The free electrons' damping isn't calculated, but taken as 0.1 eV. The transitions between bands are smeared by 0.1 eV, and their lifetimes, which would smooth peaks and dips, are left out.", "A reflectance is a flat surface's at normal incidence, and the colour is that of its mirror reflection in daylight. They and ε are means over polarisations. The film is free-standing and has that mean ε, and the sunlight is AM1.5G. The sphere is far smaller than the wavelength, and a value for a range is a mean over photon energy.", "r²SCAN puts the filled d bands of Cu too high, so any transitions from them begin too low, in a true metal by some tenths of an eV.", "The lowest plasmon is taken as the first energy at which ε₁ rises through zero with an ε₂ under 2, or under 5 if that zero is sharp. The strongest peak of energy loss can lie far higher."], "values": {"unscreened_plasma_energy_of_free_electrons_eV": 2.27, "least_unscreened_plasma_energy_over_polarisations_eV": 1.24, "polarisation_of_plasmon_and_onset": "across c", "lowest_plasmon_eV": 1.1, "interband_onset_eV": null, "width_of_clear_window_above_plasmon_eV": 0.34, "reflectance_percent": {"450 nm": 22, "550 nm": 22, "633 nm": 18, "650 nm": 19}, "permittivity_at_633_nm": {"ε1": 5.3, "ε2": 2.1}, "interband_ε2": {"0.5 eV": 16, "0.75 eV": 3.6, "1 eV": 2.3, "1.25 eV": 1.7, "1.5 eV": 1.2, "2 eV": 1.9, "3 eV": 3.5, "5 eV": 8.2}, "colour_CIELAB": {"L*": 53, "a*": -2, "b*": -2, "C*": 3}, "sunlight_absorbed_by_an_opaque_piece_percent": 72, "daylight_through_a_10_nm_film_percent": 72, "width_of_hyperbolic_range_eV": 0.0, "absorption_of_a_small_sphere_in_water_um2_per_um3": {"400 to 700 nm": 6.3, "700 to 1350 nm": 11}, "mean_interband_ε2_from_800_to_2500_nm": 3.3}, "structure": {"cell": {"a": 3.975, "c": 9.829}, "sites": [["K", "1a", 0, 0, 0], ["Cu", "4i", 0, 0.5, 0.339], ["Se", "1b", 0, 0, 0.5], ["Se", "2h", 0.5, 0.5, 0.1996]], "relaxed_in": "r²SCAN", "starting_structure": "a measured one from the Crystallography Open Database"}, "ground_state": {"method": "r²SCAN", "program": "dft", "energy_above_hull_meV_per_atom": 13, "magnetic_order": "none"}, "notes_on_the_results": {"notes": ["The free electrons' plasma energy is 2.27 eV (2.6 across c and 1.2 along c). The plasmon is given for light polarised across c, where the crystal conducts best. With the transitions between bands, the lowest plasmon lies at 1.10 eV, where that polarisation's ε₁ rises through zero and ε₂, with the free electrons' part, is 0.73. By axis, the lowest plasmons are: 1.10 eV across c and 1.35 eV (a zero at 0.11 eV is too damped) along c.", "Up to 8 eV, the mean ε₂ of the transitions between bands has local peaks of 9.7 at 4.7 eV and 8.5 at 7.1 eV. For light polarised across c, the ε₂ of the transitions between bands is already over 1 at 0.3 eV, the lowest energy that is looked at, so no onset is given. But it falls under 1 higher up. Counting only energies below 5 eV, it stays there longest from 0.79 eV, and that stretch ends at 1.45 eV. It stays under 1 from the plasmon up to 1.45 eV, which is a clear window of 0.34 eV.", "Between 0.5 and 5 eV, a small sphere of it in water absorbs with its most prominent peak at 0.95 eV, where its cross-section for each volume is 67 μm² per μm³ and ε is −3.4 + 1.0i for the polarisation that absorbs most. The sphere's plasmon needs ε₁ near −3.5 and a small ε₂.", "From 7.19 eV to 7.58 eV, ε₁ is negative for one polarisation and positive for another, and that is the widest of several such stretches. But to count as hyperbolic it has to be larger in size than ε₂ in both, and no such range is 0.05 eV wide. Within that stretch it comes nearest at 7.52 eV, where ε is −0.93 + 6.7i across c and 1.9 + 12i along c."]}, "run_times": {"this_property": ["r²SCAN single point with independent-particle optics (8 atoms, 384 k-points, 46 empty bands): 18 min on 4 vCPUs (AMD EPYC)."]}}